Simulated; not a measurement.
{"formula": "TlCu6S4", "space_group": "I4/mmm", "property": "surface energy and work function", "of": {"face": "(1 0 5)", "termination": "Cu, with Cu at 0.30 Å, Cu at 0.61 Å and S at 0.78 Å beneath it as cut"}, "method": {"name": "r²SCAN on a slab", "program": "dft", "known_error": "In our r²SCAN tests, work functions were 0.2 eV too low on average and up to 0.7 (37 faces of 16 crystals), and five elements' mean surface energies within 21% of measurement; compounds' are untested."}, "notes": ["The surface stress is rough: in our test on one face of a metal, it went from 0.8 to 1.9 N/m with the mesh and the thickness.", "The cut breaks 13.2 Cu–Cu (2.75 to 2.90 Å), 9.9 Cu–S (2.27 to 2.49 Å) and 6.6 Tl–S (3.39 Å) bonds per nm², for the two new faces together.", "The slab is bare and stoichiometric. A learned potential (PET-OMat) chose its cut and starting positions, from which r²SCAN relaxed it, with its middle held. A reconstruction may have been missed, and no other thickness was tried.", "The values leave out spin–orbit coupling."], "caution": "Some of these results are doubtful; see the notes after them.", "values": {"surface_energy_J_per_m2": 0.25, "work_function_eV": 4.92, "tensile_surface_stress_averaged_over_directions_N_per_m": 0.0, "outer_atoms_move_out_from_slab_middle_A": {"Cu": -0.89}}, "structure": {"cell": {"a": 3.893, "c": 24.2}, "sites": [["Tl", "2a", 0, 0, 0], ["Cu", "4d", 0, 0.5, 0.25], ["Cu", "8g", 0, 0.5, 0.13], ["S", "4e", 0, 0, 0.1944], ["S", "4e", 0, 0, 0.4183]], "relaxed_in": "r²SCAN", "starting_structure": "a calculated one from the Materials Project", "slab": {"atoms": 44, "thickness_A": 12.1, "surface_cell": {"a": 3.89, "b": 15.65, "gamma": 97.1}}}, "ground_state": {"method": "r²SCAN", "program": "dft", "energy_above_hull_meV_per_atom": 23, "magnetic_order": "none"}, "notes_on_the_results": {"notes": ["The atoms of so soft a crystal can stay where the learned potential left them, with forces under the limit, so the outer atoms' moves are unsure.", "The remaining notes are on the crystal's structure and ground state.", "The ground state's Fermi level lies about 0.4 eV below a gap of about 1.0 eV, with 1 hole between them for every 11 atoms."]}, "run_times": {"this_property": ["The learned potential PET-OMat, first guess at the structure, which DFT may not use (11 atoms): 12 s on 4 vCPUs (Intel Xeon).", "The learned potential PET-OMat, screening and relaxations of candidate slabs, 4 runs (at most 112 atoms): from 99 s (1 face) to 14 min (14 faces) on 16 vCPUs, summing to 20 min.", "r²SCAN relaxation in a fixed cell, 5 runs (cell with vacuum): from 1.7 min (44 atoms, 30 k-points, 7 steps) to 3.7 min (66 atoms, 20 k-points, 7 steps) on 16 vCPUs, summing to 13 min.", "r²SCAN single point, 9 runs: from 29 s (11 atoms, 1,064 k-points) to 2.3 min (66 atoms, 42 k-points, cell with vacuum) on 16 vCPUs, summing to 11 min.", "Together these used 12 vCPU-hours.", "These runs were for 5 cuts of its faces together."]}}